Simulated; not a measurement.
{"formula": "Si2ON2", "space_group": "Cmc2_1", "property": "Bader charges", "method": {"name": "r²SCAN, with Bader's analysis of the density", "program": "our DFT code", "known_error": "In our tests on over 100 crystals, our DFT code's and VASP's mean charges of an element differed by 0.01 e in the median, and by about 0.3 e at most, in perchlorates, where our DFT code's match a calculation with all the electrons."}, "notes": ["A Bader charge is not an oxidation state: in a salt it's usually smaller, and in an alloy it also counts how the atoms share the space.", "Our own script averages the atoms' charges, and gives any maximum of the density on a bond between two like atoms of a non-metal or metalloid to those atoms.", "The remaining notes are on the crystal's structure and ground state.", "The gap in r²SCAN is typically 20 to 30% too narrow, by our tests."], "values": {"mean_charges_e": {"Si": 3.25, "O": -1.7, "N": -2.41}, "mean_basin_volumes_Å3": {"Si": 3.0, "O": 17.9, "N": 17.5}}, "structure": {"cell": {"a": 8.885, "b": 5.502, "c": 4.856}, "sites": [["Si", "8b", 0.1768, 0.1506, 0], ["O", "4a", 0, 0.2108, 0.0513], ["N", "8b", 0.2183, 0.1241, 0.6552]], "relaxed_in": "r²SCAN", "starting_structure": "a measured one from the Crystallography Open Database"}, "ground_state": {"method": "r²SCAN", "program": "our DFT code", "energy_above_hull_meV_per_atom": 0, "magnetic_order": "none"}, "run_times": {"this_property": ["Our DFT code, r²SCAN single point with Bader charges (10 atoms, 300 k-points): 10 s on 4 vCPUs (AMD EPYC)."]}}